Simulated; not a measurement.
{"formula": "SrThS3", "space_group": "Pnma", "property": "refractive index and optical absorption", "method": {"name": "r²SCAN+rVV10 by independent particles, moved to HSE06's gap, without excitons, local fields, phonons or spin–orbit coupling", "program": "dft", "known_error": "In our tests on 54 crystals with direct gaps over 1.2 eV, it missed the refractive index measured below the gap by 3% on average, while Abbe numbers were about a quarter too high, and absorption near the edge was often only half the measured."}, "notes": ["The onsets share the error of HSE06's gap. In our tests on 150 semiconductors to which it gave 1 to 4 eV, HSE06 missed the measured gap by 0.3 eV on average, and was up to about 1 eV too narrow in ionic ones.", "The remaining notes are on the crystal's structure and ground state.", "The gap in r²SCAN+rVV10 is typically 20 to 30% too narrow, by our tests."], "structure": {"cell": {"a": 7.587, "b": 4.199, "c": 15.846}, "sites": [["Sr", "4c", 0.1297, 0.25, 0.2081], ["Th", "4c", 0.2597, 0.25, 0.9551], ["S", "4c", 0.013, 0.25, 0.4037], ["S", "4c", 0.1612, 0.25, 0.7883], ["S", "4c", 0.3706, 0.25, 0.5566]], "relaxed_in": "r²SCAN+rVV10", "starting_structure": "a calculated one from the Alexandria database"}, "values": {"refractive_index_at_long_wavelengths": 2.45, "electronic_permittivity": 5.98, "refractive_index_at_589_nm": 2.59, "birefringence_at_long_wavelengths": 0.012, "birefringence_at_589_nm": 0.002, "abbe_number": 13, "onset_of_direct_absorption_at_1_per_μm_eV": 3.15, "onset_above_band_gap_eV": 0.31, "onset_of_direct_absorption_at_10_per_μm_eV": 3.58, "direct_absorption_at_589_nm_per_μm": 0, "efficiency_of_an_ideal_solar_cell_0.5_μm_thick_by_direct_absorption_percent": 3.0}, "ground_state": {"method": "r²SCAN+rVV10", "program": "dft", "energy_above_hull_meV_per_atom": 25, "magnetic_order": "none"}, "notes_on_the_results": {"notes": ["Every transition is moved up by 0.49 eV, which makes the least direct gap 2.84 eV, as in HSE06. That is also its band gap.", "The transition across r²SCAN+rVV10's least direct gap, at Γ, is forbidden or nearly so: its Kane energy 2|p|²/m is under 0.01 eV. The first transition at that point whose mean Kane energy is 1 eV or more lies 1.58 eV higher.", "Direct absorption that is under 1 per μm, but can still matter in a thick piece, begins at the least direct gap of 2.84 eV.", "Some polarisation reaches 1 per μm at 3.11 eV, and at 3.42 eV all of them do, a spread of 0.31 eV. By axis, it is first reached at 3.11 eV along a, 3.42 eV along b and 3.19 eV along c.", "Up to 10 eV, the mean ε₂, smoothed by 0.1 eV, has peaks of 8.5 at 4.8 eV and 8.4 at 7.5 eV.", "Sunlight (AM1.5G) offers 2.8 mA/cm² above the band gap of 2.84 eV, of which a film 500 nm thick on a mirror, with no reflection at its front, absorbs 1.3. With only the radiative loss of a perfect absorber with that gap, a film's efficiency would be 3.0%."]}, "run_times": {"this_property": ["HSE06 single point with band energies (20 atoms, 30 k-points, bands at 6 k-points): 37 s on 32 vCPUs (Intel Xeon).", "r²SCAN+rVV10 single point with independent-particle optics (20 atoms, 36 k-points, 18-point k-mesh for the optics, 240 bands, k·p interpolation between the k-points): 2.4 min on 4 vCPUs (Intel Xeon).", "r²SCAN+rVV10 single point with independent-particle optics (20 atoms, 36 k-points, 1 k-point for the optics, 103 empty bands): 58 s on 4 vCPUs (Intel Xeon).", "Together these used 33 vCPU-minutes."]}}